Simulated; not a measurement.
{"formula": "Sc2Zn16Si", "space_group": "R3m", "property": "relaxed structure and formation energy", "method": {"name": "r²SCAN", "program": "dft", "known_error": "On alloys and other crystals with few anions or none in our tests, it missed measured formation enthalpies by 0.05 eV per atom and volumes by 1.5% on average. Its competing phases and elements may have used any of our builds. Put on one zero, their energies agreed within 0.13 meV per atom in nine of ten, but about one magnetic run in fifty ended in another state."}, "notes": ["A learned potential took the relaxation's first steps, and DFT finished it. No distortion of lower symmetry was looked for, except any that an order of spins or orbitals brings, so the crystal may be unstable against one.", "The hull is built from a list of measured and predicted phases of these elements, in the same method. Most of those were relaxed by a learned potential and then loosely by DFT, which in a few left the potential's cell as it was.", "In our tests the cohesive energies of 22 transition metals missed by 0.4 eV per atom on average, and a compound carries its elements' errors in proportion.", "The states at the Fermi level are averaged over about 0.1 eV.", "A label such as Sc1 counts that element's sites, in the structure's order.", "The formation energy is relative to hcp Sc (ferromagnetic in r²SCAN, unlike the real metal; the moments lower that metal by about 40 meV per Sc atom), hcp Zn and diamond Si.", "Our list of phases has no other structure of this formula, so none was compared."], "values": {"formation_energy_eV_per_atom": -0.176, "energy_above_hull_meV_per_atom": 35, "cohesive_energy_eV_per_atom": 2.09, "band_gap_eV": 0.0, "states_at_fermi_level_per_eV_per_atom": 0.24, "unenhanced_sommerfeld_coefficient_mJ_per_K2_per_mol_of_atoms": 0.58, "density_g_per_cm3": 6.8, "volume_Å3_per_atom": 14.97, "magnetic_order": "none", "dimensions_of_bonding": 3, "is_polar": true, "nearest_neighbours_Å": {"Zn–Zn": 2.47, "Zn–Si": 2.49, "Sc–Si": 2.84, "Sc–Zn": 3.02}, "neighbours": {"Sc1": "1 Si at 2.84 Å and 18 Zn at 3.03 to 3.36 Å", "Sc2": "19 Zn at 3.02 to 3.36 Å", "Zn1": "1 Si at 2.49 Å, 12 Zn (3 at 2.67, 3 at 2.82 and 6 at 3.00 Å) and 1 Sc at 3.04 Å", "Zn2": "9 Zn at 2.47 to 2.82 Å and 3 Sc (1 at 3.23, 1 at 3.26 and 1 at 3.36 Å) [distorted icosahedron]", "Zn3": "9 Zn at 2.53 to 2.67 Å, 1 Si at 2.70 Å and 2 Sc at 3.25 and 3.30 Å [icosahedron]", "Zn4": "8 Zn at 2.47 to 2.65 Å, 1 Si at 2.79 Å and 3 Sc (1 at 3.18, 1 at 3.27 and 1 at 3.36 Å) [distorted icosahedron]", "Zn5": "9 Zn at 2.53 to 3.00 Å, 2 Sc at 3.02 and 3.03 Å and 1 Si at 3.07 Å", "Si": "13 Zn at 2.49 to 3.07 Å and 1 Sc at 2.84 Å"}, "lowest_mixture_of_other_formulas": [{"formula": "ScZn12", "space_group": "I4/mmm", "share_of_atoms": 0.855, "formation_energy_eV_per_atom": -0.163, "structure_is_from": "the Materials Project"}, {"formula": "Sc3Zn4Si2", "space_group": "P-62m", "share_of_atoms": 0.118, "formation_energy_eV_per_atom": -0.606, "structure_is_by_analogy": true}, {"formula": "Si", "share_of_atoms": 0.026}], "energy_above_that_mixture_meV_per_atom": 35}, "structure": {"cell": {"a": 8.801, "c": 12.718}, "sites": [["Sc", "3a", 0, 0, 0], ["Sc", "3a", 0, 0, 0.3416], ["Zn", "3a", 0, 0, 0.5808], ["Zn", "9b", 0.1624, 0.8376, 0.1627], ["Zn", "9b", 0.1637, 0.8363, 0.5053], ["Zn", "9b", 0.1729, 0.8271, 0.8482], ["Zn", "18c", 0.0197, 0.3526, 0.3386], ["Si", "3a", 0, 0, 0.7765]], "relaxed_in": "r²SCAN", "before_relaxation": {"source": "a calculated one from the Alexandria database", "space_group": "R3m", "cell": {"a": 8.942, "c": 12.86}, "sites": [["Sc", "3a", 0, 0, 0], ["Sc", "3a", 0, 0, 0.3421], ["Zn", "3a", 0, 0, 0.5824], ["Zn", "9b", 0.1616, 0.8384, 0.164], ["Zn", "9b", 0.1633, 0.8367, 0.5061], ["Zn", "9b", 0.1729, 0.8271, 0.8488], ["Zn", "18c", 0.017, 0.3498, 0.3396], ["Si", "3a", 0, 0, 0.7782]]}}, "notes_on_the_results": {"notes": ["No lower state came from starting with parallel or opposed spins."]}, "run_times": {"relaxation_and_ground_state": ["The learned potential PET-MAD, first guess at the structure, which DFT may not use (19 atoms): 12 s on 4 vCPUs (AMD EPYC).", "r²SCAN single point, 7 runs (19 atoms): from 24 s (112 k-points, light settings) to 63 s (112 k-points, spin-polarised, light settings) on 4 vCPUs (Intel Xeon), summing to 4.6 min.", "r²SCAN single point, 5 runs: from 12 s (38 atoms, 4×4×4 k-mesh, spin-polarised, light settings) to 29 s (19 atoms, 400 k-points) on 16 vCPUs, summing to 1.7 min.", "r²SCAN relaxation (19 atoms, 175 k-points, 6 steps): 15 s on 16 vCPUs (AMD EPYC).", "r²SCAN single point with band energies (19 atoms, 175 k-points, bands at 98 k-points): 21 s on 16 vCPUs (AMD EPYC).", "Together these used 56 vCPU-minutes."]}}